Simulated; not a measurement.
{"formula": "Ca2ZrTaN4", "space_group": "P2/m", "property": "orbital make-up of the electronic states", "method": {"name": "r²SCAN, with Löwdin's projections of the states", "program": "our DFT code", "known_error": "In our tests on 61 crystals, our DFT code and VASP agreed within 0.05 eV on a centre and 1 point on a share nine times in ten, but another choice of orbitals often changes a share by 10 to 60% of itself, and typically moves a centre by 0.1 eV, or by 0.3 for an early metal's d and 0.7 for a metal's p."}, "notes": ["Our DFT code projects the states on free atoms' orbitals, made orthogonal by Löwdin's method, and our own script averages over energy, so counts and shares are approximate.", "A shell's centre is the mean energy of the middle 80% of its filled states, over all its element's atoms, and its marks are the means around their 10% and 90% points. Its count includes its share of the bonds, so a formally empty shell has one too.", "What a shell has below the lowest energy that is counted, as in the 2s bands of N, O and F, is left out, so its count can be short.", "Energies are from the Fermi level, and states are counted down to −12 eV. A shell may have gaps between its marks, so its centre is a mean and needn't be a level. Weight in a distant band can pull a mark far out, and the centre too.", "Densities of states are of both spins, and are converged to about 5%, except beside narrow peaks and in dips. Those at the Fermi level are averaged over about 0.1 eV, so beside a steep edge they take in its tail.", "The rest of the states lies in shells that aren't named, such as most elements' outer s, or in no orbital, as between the atoms. Most metals' empty p shells aren't projected on, so their neighbours' counts and shares take in part of that weight.", "The empty d shell of Ca is projected on for the shares, and not for the counts.", "The d shell of Ca is wide enough to take in part of the neighbours' states, so its weight at the Fermi level can be too high.", "These states are calculated without spin–orbit coupling, which would split Ta 5d."], "structure": {"cell": {"a": 5.605, "b": 3.232, "c": 5.862, "beta": 108.49}, "sites": [["Ca", "1a", 0, 0, 0], ["Ca", "1e", 0.5, 0.5, 0], ["Zr", "1f", 0, 0.5, 0.5], ["Ta", "1g", 0.5, 0, 0.5], ["N", "2m", 0.2491, 0, 0.713], ["N", "2n", 0.2716, 0.5, 0.2877]], "relaxed_in": "r²SCAN", "starting_structure": "a calculated one from the Alexandria database"}, "values": {"filled_shells": {"Zr 4d": {"electrons_per_atom": 2.2, "centre_eV": -4.62, "lower_mark_eV": -6.2, "upper_mark_eV": -1.8}, "Ta 5d": {"electrons_per_atom": 2.9, "centre_eV": -4.88, "lower_mark_eV": -6.3, "upper_mark_eV": -1.4}, "N 2p": {"electrons_per_atom": 4.4, "centre_eV": -4.31, "lower_mark_eV": -6.0, "upper_mark_eV": -2.8}}, "states_at_the_fermi_level_per_eV_per_atom": 0.2, "mean_states_per_eV_per_atom_in_ranges_from_the_fermi_level": {"−1.5 to 0 eV": 0.083, "−0.3 to 0 eV": 0.17, "0 to 0.3 eV": 0.24, "0 to 1.5 eV": 0.32}, "shares_at_the_fermi_level_percent": {"Ta 5d": 36, "N 2p": 20, "Ca 3d": 20, "Zr 4d": 19, "the rest": 5}, "states_at_the_fermi_level_per_eV_per_atom_of_its_element": {"Ca 3d": 0.15, "Zr 4d": 0.3, "Ta 5d": 0.56, "N 2p": 0.079}}, "ground_state": {"method": "r²SCAN", "program": "our DFT code", "energy_above_hull_meV_per_atom": 7, "magnetic_order": "none"}, "notes_on_the_results": {"notes": ["Within 1.5 eV of the Fermi level the density of states, per eV and atom and averaged over about 0.1 eV, is highest (0.43) at +0.90 eV. Unaveraged, it is under 0.002, as in a gap or a very light band, from about −1.94 to −1.34 eV."]}, "run_times": {"this_property": ["Our DFT code, r²SCAN single point with density of states, 2 runs (8 atoms, 539 k-points, 3,120-point k-mesh for the density of states): 18 to 23 s each on 16 vCPUs (AMD EPYC).", "Of these, the runs added for the analysis of the shells (methods run: r²SCAN) used 4.8 vCPU-minutes.", "Of these, the runs added for the analysis of the Fermi level (methods run: r²SCAN) used 6.1 vCPU-minutes.", "A calculation may also rest on runs that weren't added for it."]}}